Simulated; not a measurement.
{"formula": "LiEuGe2", "space_group": "Pnma", "property": "Bader charges", "method": {"name": "r²SCAN, with Bader's analysis of the density", "program": "our DFT code", "known_error": "In our tests on over 100 crystals, our DFT code's and VASP's mean charges of an element differed by 0.01 e in the median, and by about 0.3 e at most, in perchlorates, where our DFT code's match a calculation with all the electrons."}, "notes": ["Sites are numbered by element in the order of the structure's list, and are given only where an element's atoms differ by 0.05 e or more.", "A Bader charge is not an oxidation state: in a salt it's usually smaller, and in an alloy it also counts how the atoms share the space.", "Our own script averages the atoms' charges, and gives any maximum of the density on a bond between two like atoms of a non-metal or metalloid to those atoms.", "Electrons between the atoms, as in an electride, count as an atom's unless the density has a maximum there.", "The remaining notes are on the crystal's structure and ground state.", "r²SCAN puts Eu's filled 4f levels too high, which narrows the gap of a compound of divalent Eu or closes it, and its volume can be 5% too small.", "A non-collinear magnetic order, of which none was calculated, may be lower.", "r²SCAN can choose the wrong magnetic order in a metal."], "structure": {"cell": {"a": 8.027, "b": 3.959, "c": 10.832}, "sites": [["Li", "4c", 0.0059, 0.25, 0.1103], ["Eu", "4c", 0.3659, 0.25, 0.8657], ["Ge", "4c", 0.2736, 0.25, 0.5661], ["Ge", "4c", 0.3376, 0.25, 0.1794]], "relaxed_in": "r²SCAN", "starting_structure": "a measured one from the Crystallography Open Database"}, "values": {"mean_charges_e": {"Li": 0.85, "Eu": 1.32, "Ge": -1.09}, "charges_of_unlike_sites_e": {"Ge1": -1.14, "Ge2": -1.03}, "mean_basin_volumes_Å3": {"Li": 3.8, "Eu": 21.2, "Ge": 30.6}}, "ground_state": {"method": "r²SCAN", "program": "our DFT code", "energy_above_hull_meV_per_atom": 0, "magnetic_order": "antiferromagnetic"}, "run_times": {"this_property": ["Our DFT code, r²SCAN single point with Bader charges (32 atoms, 144 k-points, spin-polarised): 3.0 min on 16 vCPUs (AMD EPYC)."]}}